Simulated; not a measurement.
{"material": "amorphous Al₀.₈Si₀.₂O₁.₆ on SiGe₃", "family": "amorphous insulators on silicon, germanium and other cubic channels", "design": {"channel": "SiGe3", "host": "Al", "guest": "Si", "share": 0.2, "nitrogen": 0}, "what": "one periodic stack of amorphous Al₀.₈Si₀.₂O₁.₆ and SiGe₃(001), with two interfaces", "formula": "Al44Ge64O104Si35", "method": "A stack is periodic, with two abrupt interfaces on SiGe₃(001), and has no native oxide, interlayer, hydrogen or fixed charge. The insulator has just enough extra anions to take the electrons of the faces' cut bonds. The channel is an unstrained, ordered cell of eight atoms, and not a random alloy. The insulator was melted and quenched between the faces by the learned potential PET-MAD, with every mass set to 25 u, under restraints that keep the channel whole, its back bonds free of anions, the anions apart and the film unpolarised. Then r²SCAN relaxed it for up to about eight steps at one k-point, with the channel's inner planes held, and lined up the two sides by the potentials at their atoms. The insulator's edges are medians over 6 cells of the glass alone, which PET-MAD quenched and r²SCAN relaxed. They are from PBE0 with 1/ε∞ of exact exchange, in one snapshot of PET-MAD's zero-point and 300 K vibrations. The channel's edges are HSE06's at r²SCAN's lattice, with the valence edge raised as spin–orbit coupling raises r²SCAN's. The code is our DFT code, but for the channel's lattice and spin–orbit shift and the glass's ε∞, which are VASP's.", "check_against_measurements": {"summary": "This method failed its check, against internal photoemission from one group on 12 channels and photoemission from seven groups on silicon. Between channels, a change in the insulator's conduction edge over the channel's valence edge was 0.68 eV off (root mean square), where 0.5 was allowed and predicting no change gives 0.70. A change of insulator was 0.69 eV off for electrons, against 0.64, and 0.87 for holes, against 0.92. Without silica, both were about twice as far off as predicting no change. Against internal photoemission, the conduction edges of insulators other than silica lay 0.5 eV too low on silicon, on average, and 0.5 eV too high on germanium. Barriers for holes were 0.7 eV too high on average, and Al₂O₃'s and HfO₂'s on silicon 0.9 to 2.3 eV too high. Nine of the alloy channels weren't compared, SiGe among them. The channel's gap, which the barrier for electrons subtracts, is unchecked, as are the density, the permittivity and the bonds.", "properties": {}}, "caveats": ["The potential feels no long-range field, and it sets where the ions near the interface end up, and so the interface's dipole. Melting eight pairs again in r²SCAN moved their mean barriers by up to 0.7 eV, and the standard errors leave that out.", "A stack has a gap if r²SCAN gives it over 0.3 eV at its one k-point. The others are averaged in, and the mean is unsound if they are the majority.", "By our own rule, a cell is partly crystallised if its cations' strongest Bragg peak is over half a perfect crystal's. Glassy ones have 0.15 to 0.4 of it, and some lie between.", "The hybrid's gaps of these glasses can miss those of real films by about 2 eV either way. Silica's is 9.9 eV against a measured 8.9 (Afanas'ev and Stesmans, 2000)."], "this_stack": {"electron_barrier_ev": 1.991, "hole_barrier_ev": 4.727, "r2scan_gap_at_one_k_point_ev": 0.445}, "mean_of_all_stacks": {"electron_barrier_ev": 2.854, "hole_barrier_ev": 3.862, "percent_with_a_gap": 100.0}, "partly_crystallised": false, "strongest_bragg_peak_of_the_cations": 0.17, "mean_atom_of_the_channel_faces": {"bonds_to_insulator_anions": 2.062, "bonds_to_insulator_cations": 0.0, "bonds_along_the_face": 0.0, "share_with_under_four_bonds": 0.062}, "largest_force_left_ev_angstrom": 0.104, "quench_ps": 13.8, "structure_from_learned_potential": {"lattice_angstrom": [[11.229, 0.0, 0.0], [0.0, 11.229, 0.0], [0.0, 0.0, 30.938]], "sites_fractional": [["Ge", 0.9793, 0.9867, 0.4503], ["Ge", 0.2638, 0.2566, 0.4365], ["Ge", 0.0032, 0.4708, 0.4619], ["Ge", 0.2823, 0.7862, 0.4564], ["Ge", 0.4947, 0.9837, 0.4444], ["Ge", 0.7651, 0.2809, 0.4627], ["Ge", 0.4513, 0.4693, 0.4552], ["Ge", 0.7595, 0.7586, 0.4623], ["Ge", 0.382, 0.116, 0.3987], ["Ge", 0.3684, 0.6277, 0.4092], ["Ge", 0.8655, 0.1316, 0.41], ["Ge", 0.88, 0.6227, 0.4166], ["Si", 0.1243, 0.3831, 0.4035], ["Si", 0.1328, 0.8828, 0.4098], ["Si", 0.6218, 0.3853, 0.4139], ["Si", 0.6375, 0.865, 0.4075], ["Si", 0.2458, 0.9972, 0.3609], ["Si", 0.2484, 0.5063, 0.3623], ["Si", 0.7473, 0.0002, 0.3642], ["Si", 0.7514, 0.5018, 0.3678], ["Ge", 0.9974, 0.252, 0.3636], ["Ge", 0.0048, 0.7491, 0.3674], ["Ge", 0.5115, 0.2562, 0.3634], ["Ge", 0.5034, 0.7479, 0.3642], ["Ge", 0.1264, 0.1236, 0.3176], ["Ge", 0.3736, 0.3764, 0.3176], ["Ge", 0.1264, 0.6236, 0.3176], ["Ge", 0.3736, 0.8764, 0.3176], ["Ge", 0.6264, 0.1236, 0.3176], ["Ge", 0.8736, 0.3764, 0.3176], ["Ge", 0.6264, 0.6236, 0.3176], ["Ge", 0.8736, 0.8764, 0.3176], ["Ge", 0.0014, 0.9986, 0.2712], ["Ge", 0.2486, 0.2514, 0.2712], ["Ge", 0.0014, 0.4986, 0.2712], ["Ge", 0.2486, 0.7514, 0.2712], ["Ge", 0.5014, 0.9986, 0.2712], ["Ge", 0.7486, 0.2514, 0.2712], ["Ge", 0.5014, 0.4986, 0.2712], ["Ge", 0.7486, 0.7514, 0.2712], ["Ge", 0.3736, 0.1236, 0.2258], ["Ge", 0.3736, 0.6236, 0.2258], ["Ge", 0.8736, 0.1236, 0.2258], ["Ge", 0.8736, 0.6236, 0.2258], ["Si", 0.1264, 0.3764, 0.2258], ["Si", 0.1264, 0.8764, 0.2258], ["Si", 0.6264, 0.3764, 0.2258], ["Si", 0.6264, 0.8764, 0.2258], ["Si", 0.2486, 0.9986, 0.1815], ["Si", 0.2486, 0.4986, 0.1815], ["Si", 0.7486, 0.9986, 0.1815], ["Si", 0.7486, 0.4986, 0.1815], ["Ge", 0.0014, 0.2514, 0.1815], ["Ge", 0.0014, 0.7514, 0.1815], ["Ge", 0.5014, 0.2514, 0.1815], ["Ge", 0.5014, 0.7514, 0.1815], ["Ge", 0.1264, 0.1236, 0.1361], ["Ge", 0.3736, 0.3764, 0.1361], ["Ge", 0.1264, 0.6236, 0.1361], ["Ge", 0.3736, 0.8764, 0.1361], ["Ge", 0.6264, 0.1236, 0.1361], ["Ge", 0.8736, 0.3764, 0.1361], ["Ge", 0.6264, 0.6236, 0.1361], ["Ge", 0.8736, 0.8764, 0.1361], ["Ge", 0.004, 0.9973, 0.0886], ["Ge", 0.2483, 0.257, 0.0865], ["Ge", 0.0035, 0.4981, 0.0885], ["Ge", 0.2475, 0.7507, 0.0894], ["Ge", 0.5029, 0.0052, 0.088], ["Ge", 0.747, 0.2556, 0.0925], ["Ge", 0.5017, 0.4982, 0.0888], ["Ge", 0.7487, 0.7548, 0.0884], ["Ge", 0.3837, 0.1371, 0.0404], ["Ge", 0.3577, 0.6079, 0.0445], ["Ge", 0.8711, 0.1299, 0.0497], ["Ge", 0.8741, 0.6277, 0.0438], ["Si", 0.1347, 0.3907, 0.0399], ["Si", 0.1376, 0.8853, 0.0422], ["Si", 0.6485, 0.392, 0.0458], ["Si", 0.639, 0.8915, 0.0425], ["Si", 0.2907, 0.9845, 0.9978], ["Si", 0.2069, 0.5613, 0.9798], ["Si", 0.7419, 0.0427, 0.9976], ["Si", 0.7903, 0.4813, 0.9942], ["Ge", 0.9879, 0.2609, 0.0044], ["Ge", 0.0006, 0.7597, 0.0001], ["Ge", 0.5409, 0.2622, 0.9993], ["Ge", 0.4884, 0.7627, 0.0129], ["Al", 0.3353, 0.0295, 0.5652], ["O", 0.4114, 0.5866, 0.8955], ["O", 0.0049, 0.7534, 0.654], ["Al", 0.8475, 0.0219, 0.8034], ["Al", 0.4812, 0.6005, 0.6745], ["Al", 0.9208, 0.4912, 0.8475], ["O", 0.8204, 0.6925, 0.5977], ["Al", 0.7289, 0.6115, 0.8999], ["O", 0.0554, 0.4479, 0.5934], ["O", 0.1057, 0.4934, 0.512], ["O", 0.7392, 0.7109, 0.6908], ["Al", 0.9239, 0.4113, 0.617], ["O", 0.3959, 0.8188, 0.9061], ["Al", 0.1929, 0.0518, 0.6435], ["O", 0.1035, 0.2295, 0.5424], ["O", 0.5601, 0.3488, 0.5883], ["O", 0.2812, 0.672, 0.9578], ["O", 0.7861, 0.7709, 0.5201], ["Al", 0.5408, 0.3855, 0.6446], ["Si", 0.3543, 0.8444, 0.8567], ["O", 0.3986, 0.8856, 0.4753], ["O", 0.0044, 0.0394, 0.5039], ["O", 0.0692, 0.2588, 0.8124], ["Al", 0.2402, 0.0835, 0.8988], ["Al", 0.365, 0.7683, 0.7121], ["O", 0.6396, 0.8638, 0.6193], ["O", 0.5204, 0.6956, 0.9611], ["Al", 0.7491, 0.6475, 0.746], ["O", 0.7123, 0.7662, 0.8917], ["O", 0.8655, 0.883, 0.4537], ["O", 0.8624, 0.9484, 0.7519], ["Al", 0.9884, 0.9174, 0.6318], ["O", 0.4384, 0.365, 0.8757], ["Al", 0.6348, 0.8259, 0.6738], ["O", 0.3822, 0.8833, 0.587], ["O", 0.2135, 0.4726, 0.8483], ["O", 0.2423, 0.7584, 0.6721], ["O", 0.3122, 0.7264, 0.8328], ["Si", 0.6804, 0.3693, 0.5592], ["O", 0.3596, 0.8788, 0.748], ["O", 0.0815, 0.8507, 0.7275], ["O", 0.2759, 0.1284, 0.6048], ["Al", 0.2561, 0.7933, 0.6109], ["Al", 0.38, 0.2526, 0.5938], ["O", 0.8616, 0.5183, 0.6537], ["O", 0.6236, 0.9697, 0.5507], ["O", 0.1588, 0.167, 0.464], ["O", 0.6519, 0.1478, 0.9736], ["Si", 0.3524, 0.2659, 0.8589], ["Al", 0.7792, 0.216, 0.6424], ["Al", 0.7403, 0.9656, 0.5928], ["O", 0.8115, 0.0203, 0.9516], ["O", 0.2295, 0.7218, 0.5033], ["O", 0.02, 0.4028, 0.7199], ["Al", 0.6938, 0.2694, 0.8268], ["Al", 0.9646, 0.5381, 0.7453], ["O", 0.007, 0.0355, 0.8127], ["O", 0.7969, 0.3536, 0.5895], ["Al", 0.5163, 0.0668, 0.8515], ["O", 0.0111, 0.7205, 0.5472], ["O", 0.5478, 0.7027, 0.5553], ["O", 0.6311, 0.513, 0.8717], ["O", 0.6798, 0.2569, 0.5221], ["O", 0.4295, 0.2711, 0.6487], ["O", 0.3437, 0.2779, 0.8077], ["Al", 0.3365, 0.5763, 0.8469], ["Si", 0.1035, 0.742, 0.6941], ["O", 0.0886, 0.0692, 0.8896], ["Al", 0.9791, 0.1768, 0.6881], ["O", 0.1966, 0.4577, 0.9443], ["O", 0.8771, 0.3687, 0.9834], ["O", 0.5697, 0.1591, 0.8119], ["O", 0.0793, 0.6203, 0.99], ["O", 0.0074, 0.3864, 0.8794], ["O", 0.3532, 0.3495, 0.4706], ["O", 0.0085, 0.5039, 0.8002], ["Si", 0.1575, 0.4073, 0.7055], ["O", 0.6058, 0.5132, 0.6775], ["O", 0.8205, 0.3747, 0.8373], ["Al", 0.569, 0.3866, 0.9032], ["Al", 0.2707, 0.5046, 0.6168], ["Al", 0.3205, 0.0252, 0.742], ["O", 0.0233, 0.1538, 0.9653], ["Al", 0.3575, 0.226, 0.6976], ["O", 0.4682, 0.5238, 0.5083], ["O", 0.8905, 0.9042, 0.5825], ["O", 0.3919, 0.8828, 0.9962], ["O", 0.5663, 0.0916, 0.4761], ["Al", 0.1389, 0.6415, 0.537], ["O", 0.3904, 0.6126, 0.7216], ["O", 0.6473, 0.6356, 0.7865], ["O", 0.9571, 0.8993, 0.8965], ["O", 0.5296, 0.3616, 0.9564], ["O", 0.2161, 0.0759, 0.7803], ["O", 0.7372, 0.112, 0.606], ["O", 0.2292, 0.6464, 0.5889], ["O", 0.4287, 0.5271, 0.8045], ["Al", 0.5396, 0.8454, 0.574], ["Al", 0.1345, 0.3748, 0.5534], ["O", 0.8214, 0.1266, 0.6934], ["O", 0.4338, 0.3577, 0.7301], ["O", 0.8531, 0.9153, 0.6639], ["O", 0.6578, 0.2619, 0.8864], ["Si", 0.4033, 0.6904, 0.9303], ["O", 0.429, 0.1415, 0.7403], ["O", 0.2656, 0.0371, 0.951], ["O", 0.6821, 0.318, 0.6671], ["Al", 0.7225, 0.1369, 0.9151], ["O", 0.8139, 0.169, 0.813], ["Al", 0.1346, 0.4077, 0.8026], ["O", 0.4505, 0.1421, 0.5578], ["O", 0.7442, 0.5403, 0.9496], ["O", 0.2294, 0.2566, 0.888], ["Al", 0.1565, 0.3959, 0.8963], ["O", 0.8698, 0.6262, 0.87], ["O", 0.2188, 0.4461, 0.7554], ["O", 0.8922, 0.6929, 0.7601], ["O", 0.4231, 0.5152, 0.6332], ["O", 0.8053, 0.5005, 0.7358], ["O", 0.0801, 0.6225, 0.7196], ["O", 0.2033, 0.4891, 0.6669], ["O", 0.0018, 0.8159, 0.8235], ["O", 0.2866, 0.061, 0.6874], ["O", 0.681, 0.5012, 0.5385], ["O", 0.0387, 0.0648, 0.6532], ["Al", 0.748, 0.4515, 0.6866], ["Si", 0.1256, 0.1164, 0.5118], ["Al", 0.4798, 0.2578, 0.7759], ["Al", 0.588, 0.1166, 0.5302], ["O", 0.3875, 0.1256, 0.874], ["Al", 0.9605, 0.0577, 0.9246], ["O", 0.2415, 0.9379, 0.8602], ["O", 0.2057, 0.2739, 0.6967], ["O", 0.1517, 0.9108, 0.616], ["Al", 0.8755, 0.7949, 0.8634], ["Al", 0.926, 0.2565, 0.8508], ["Si", 0.7975, 0.9863, 0.7046], ["Al", 0.5868, 0.5157, 0.8139], ["Si", 0.5861, 0.6031, 0.5206], ["O", 0.6336, 0.6539, 0.4748], ["O", 0.4912, 0.7588, 0.6752], ["Si", 0.8807, 0.7654, 0.5587], ["O", 0.7764, 0.904, 0.8322], ["O", 0.6313, 0.0261, 0.8882], ["O", 0.8896, 0.3692, 0.4819], ["Si", 0.0877, 0.1325, 0.7835], ["O", 0.6605, 0.9464, 0.7079], ["O", 0.2286, 0.0254, 0.5265], ["O", 0.0193, 0.1503, 0.7398], ["O", 0.9252, 0.2815, 0.6504], ["Al", 0.0724, 0.9379, 0.8558], ["Al", 0.8581, 0.6774, 0.6507], ["O", 0.2807, 0.3778, 0.5801], ["Al", 0.9724, 0.8243, 0.7668], ["O", 0.6016, 0.3666, 0.7953], ["Al", 0.3726, 0.4849, 0.7536], ["Al", 0.6453, 0.8824, 0.8646], ["O", 0.4886, 0.9088, 0.841], ["O", 0.8713, 0.1617, 0.8938]]}, "structure_after_r2scan": {"lattice_angstrom": [[11.229, 0.0, 0.0], [0.0, 11.229, 0.0], [0.0, 0.0, 30.938]], "sites_fractional": [["Ge", 0.9748, 0.978, 0.4479], ["Ge", 0.2598, 0.2489, 0.436], ["Ge", 0.9997, 0.459, 0.459], ["Ge", 0.2791, 0.7788, 0.4558], ["Ge", 0.4919, 0.9741, 0.444], ["Ge", 0.7613, 0.2737, 0.4601], ["Ge", 0.4487, 0.4602, 0.4535], ["Ge", 0.756, 0.7482, 0.4594], ["Ge", 0.3797, 0.1087, 0.3996], ["Ge", 0.3664, 0.6218, 0.4094], ["Ge", 0.8631, 0.126, 0.4096], ["Ge", 0.8803, 0.6149, 0.4165], ["Si", 0.1247, 0.3759, 0.402], ["Si", 0.1329, 0.8789, 0.4096], ["Si", 0.6191, 0.3793, 0.4133], ["Si", 0.6344, 0.8587, 0.4072], ["Si", 0.2438, 0.9944, 0.3602], ["Si", 0.2466, 0.5042, 0.3615], ["Si", 0.7438, 0.9963, 0.3638], ["Si", 0.7502, 0.4981, 0.367], ["Ge", 0.9937, 0.2484, 0.3627], ["Ge", 0.0036, 0.7459, 0.367], ["Ge", 0.5078, 0.2514, 0.3632], ["Ge", 0.4998, 0.7443, 0.3636], ["Ge", 0.1264, 0.1236, 0.3176], ["Ge", 0.3736, 0.3764, 0.3176], ["Ge", 0.1264, 0.6236, 0.3176], ["Ge", 0.3736, 0.8764, 0.3176], ["Ge", 0.6264, 0.1236, 0.3176], ["Ge", 0.8736, 0.3764, 0.3176], ["Ge", 0.6264, 0.6236, 0.3176], ["Ge", 0.8736, 0.8764, 0.3176], ["Ge", 0.0014, 0.9986, 0.2712], ["Ge", 0.2486, 0.2514, 0.2712], ["Ge", 0.0014, 0.4986, 0.2712], ["Ge", 0.2486, 0.7514, 0.2712], ["Ge", 0.5014, 0.9986, 0.2712], ["Ge", 0.7486, 0.2514, 0.2712], ["Ge", 0.5014, 0.4986, 0.2712], ["Ge", 0.7486, 0.7514, 0.2712], ["Ge", 0.3736, 0.1236, 0.2258], ["Ge", 0.3736, 0.6236, 0.2258], ["Ge", 0.8736, 0.1236, 0.2258], ["Ge", 0.8736, 0.6236, 0.2258], ["Si", 0.1264, 0.3764, 0.2258], ["Si", 0.1264, 0.8764, 0.2258], ["Si", 0.6264, 0.3764, 0.2258], ["Si", 0.6264, 0.8764, 0.2258], ["Si", 0.2486, 0.9986, 0.1815], ["Si", 0.2486, 0.4986, 0.1815], ["Si", 0.7486, 0.9986, 0.1815], ["Si", 0.7486, 0.4986, 0.1815], ["Ge", 0.0014, 0.2514, 0.1815], ["Ge", 0.0014, 0.7514, 0.1815], ["Ge", 0.5014, 0.2514, 0.1815], ["Ge", 0.5014, 0.7514, 0.1815], ["Ge", 0.1264, 0.1236, 0.1361], ["Ge", 0.3736, 0.3764, 0.1361], ["Ge", 0.1264, 0.6236, 0.1361], ["Ge", 0.3736, 0.8764, 0.1361], ["Ge", 0.6264, 0.1236, 0.1361], ["Ge", 0.8736, 0.3764, 0.1361], ["Ge", 0.6264, 0.6236, 0.1361], ["Ge", 0.8736, 0.8764, 0.1361], ["Ge", 0.002, 0.9974, 0.0892], ["Ge", 0.2481, 0.2568, 0.086], ["Ge", 0.004, 0.4952, 0.0884], ["Ge", 0.2514, 0.7471, 0.0898], ["Ge", 0.5022, 0.0036, 0.0877], ["Ge", 0.7477, 0.2536, 0.0923], ["Ge", 0.5011, 0.4995, 0.0893], ["Ge", 0.7446, 0.7561, 0.0893], ["Ge", 0.3788, 0.1314, 0.0394], ["Ge", 0.3571, 0.6038, 0.0433], ["Ge", 0.8673, 0.1251, 0.0482], ["Ge", 0.8575, 0.6162, 0.0452], ["Si", 0.1295, 0.3843, 0.0373], ["Si", 0.1401, 0.8869, 0.043], ["Si", 0.6414, 0.385, 0.0453], ["Si", 0.6323, 0.8852, 0.0407], ["Si", 0.2894, 0.9788, 0.996], ["Si", 0.1961, 0.5348, 0.981], ["Si", 0.7357, 0.0355, 0.9976], ["Si", 0.7802, 0.4701, 0.9935], ["Ge", 0.9814, 0.2541, 0.0024], ["Ge", 0.0165, 0.7306, 0.0164], ["Ge", 0.5353, 0.2533, 0.9993], ["Ge", 0.4832, 0.756, 0.0106], ["Al", 0.3264, 0.0144, 0.562], ["O", 0.4016, 0.5719, 0.8935], ["O", 0.9935, 0.7353, 0.6517], ["Al", 0.832, 0.0051, 0.8013], ["Al", 0.4685, 0.5824, 0.6727], ["Al", 0.9049, 0.4741, 0.8449], ["O", 0.8121, 0.6777, 0.5949], ["Al", 0.7153, 0.5952, 0.8986], ["O", 0.0453, 0.4348, 0.5915], ["O", 0.0995, 0.4803, 0.5101], ["O", 0.7261, 0.6934, 0.6882], ["Al", 0.9152, 0.3959, 0.6155], ["O", 0.3695, 0.8, 0.9059], ["Al", 0.1813, 0.0348, 0.6411], ["O", 0.089, 0.2147, 0.5431], ["O", 0.5534, 0.3364, 0.5862], ["O", 0.2748, 0.6441, 0.9588], ["O", 0.782, 0.764, 0.5174], ["Al", 0.5295, 0.3687, 0.6423], ["Si", 0.3367, 0.8263, 0.856], ["O", 0.3974, 0.8752, 0.4757], ["O", 0.9965, 0.0279, 0.5019], ["O", 0.0548, 0.242, 0.8095], ["Al", 0.2248, 0.068, 0.8971], ["Al", 0.3527, 0.7506, 0.7103], ["O", 0.6283, 0.8492, 0.6171], ["O", 0.5108, 0.6863, 0.9583], ["Al", 0.7357, 0.6294, 0.7436], ["O", 0.6992, 0.7492, 0.8895], ["O", 0.8626, 0.8724, 0.4489], ["O", 0.8478, 0.9318, 0.7497], ["Al", 0.9773, 0.9005, 0.6302], ["O", 0.423, 0.3478, 0.8746], ["Al", 0.6219, 0.8087, 0.6714], ["O", 0.3709, 0.8674, 0.5845], ["O", 0.199, 0.4555, 0.8465], ["O", 0.2299, 0.7414, 0.6703], ["O", 0.2966, 0.7086, 0.8313], ["Si", 0.673, 0.3567, 0.5572], ["O", 0.3476, 0.8621, 0.7458], ["O", 0.0676, 0.833, 0.7253], ["O", 0.2645, 0.1102, 0.6023], ["Al", 0.2456, 0.7768, 0.609], ["Al", 0.3659, 0.2349, 0.5922], ["O", 0.8485, 0.5021, 0.6514], ["O", 0.6121, 0.9543, 0.5484], ["O", 0.1468, 0.1694, 0.464], ["O", 0.6452, 0.1388, 0.9729], ["Si", 0.3372, 0.2492, 0.8573], ["Al", 0.7687, 0.2036, 0.6372], ["Al", 0.7292, 0.9494, 0.59], ["O", 0.8027, 0.0092, 0.9512], ["O", 0.2226, 0.7128, 0.5022], ["O", 0.0074, 0.3863, 0.7175], ["Al", 0.6782, 0.2515, 0.8251], ["Al", 0.9516, 0.5212, 0.7429], ["O", 0.9915, 0.02, 0.8108], ["O", 0.7882, 0.3358, 0.5883], ["Al", 0.5014, 0.0497, 0.8509], ["O", 0.004, 0.7067, 0.5452], ["O", 0.5443, 0.6883, 0.554], ["O", 0.6183, 0.4956, 0.8702], ["O", 0.6742, 0.2466, 0.5199], ["O", 0.4183, 0.2537, 0.6465], ["O", 0.3296, 0.2607, 0.8061], ["Al", 0.3227, 0.5589, 0.8458], ["Si", 0.091, 0.7243, 0.692], ["O", 0.0736, 0.0527, 0.8878], ["Al", 0.9646, 0.1584, 0.6856], ["O", 0.1784, 0.4408, 0.9419], ["O", 0.8714, 0.3631, 0.9817], ["O", 0.5543, 0.1407, 0.8108], ["O", 0.0704, 0.6095, 0.9865], ["O", 0.9921, 0.3686, 0.8759], ["O", 0.3498, 0.3419, 0.4695], ["O", 0.9938, 0.4863, 0.7979], ["Si", 0.1453, 0.3902, 0.7037], ["O", 0.5931, 0.495, 0.6756], ["O", 0.8048, 0.3578, 0.8345], ["Al", 0.5541, 0.3701, 0.9015], ["Al", 0.2585, 0.4877, 0.6149], ["Al", 0.3072, 0.0081, 0.7396], ["O", 0.0119, 0.1514, 0.961], ["Al", 0.3461, 0.2093, 0.6958], ["O", 0.4654, 0.5123, 0.5069], ["O", 0.8809, 0.8899, 0.581], ["O", 0.3863, 0.8745, 0.9923], ["O", 0.563, 0.0828, 0.4756], ["Al", 0.1322, 0.6287, 0.5346], ["O", 0.3777, 0.5949, 0.7198], ["O", 0.6336, 0.6157, 0.7841], ["O", 0.9415, 0.8825, 0.8947], ["O", 0.5187, 0.348, 0.9551], ["O", 0.201, 0.0586, 0.7773], ["O", 0.7258, 0.0971, 0.6015], ["O", 0.2198, 0.6302, 0.587], ["O", 0.4145, 0.5098, 0.8031], ["Al", 0.5289, 0.8307, 0.5716], ["Al", 0.123, 0.3606, 0.5514], ["O", 0.8079, 0.1091, 0.6896], ["O", 0.4205, 0.3405, 0.7286], ["O", 0.843, 0.8966, 0.6624], ["O", 0.6424, 0.2452, 0.8845], ["Si", 0.3903, 0.6724, 0.9297], ["O", 0.4158, 0.1242, 0.7387], ["O", 0.2544, 0.0286, 0.9496], ["O", 0.6711, 0.3006, 0.6644], ["Al", 0.7089, 0.122, 0.914], ["O", 0.798, 0.1523, 0.8103], ["Al", 0.1203, 0.3911, 0.8008], ["O", 0.4417, 0.1284, 0.5565], ["O", 0.735, 0.5313, 0.9492], ["O", 0.2132, 0.2397, 0.8855], ["Al", 0.1395, 0.3782, 0.8944], ["O", 0.8552, 0.6092, 0.8676], ["O", 0.2054, 0.429, 0.7537], ["O", 0.8788, 0.6757, 0.757], ["O", 0.4105, 0.4973, 0.6315], ["O", 0.7929, 0.4831, 0.7333], ["O", 0.0685, 0.6048, 0.7177], ["O", 0.192, 0.4713, 0.665], ["O", 0.9856, 0.8001, 0.8212], ["O", 0.2754, 0.0446, 0.685], ["O", 0.6783, 0.4888, 0.537], ["O", 0.0273, 0.0477, 0.651], ["Al", 0.7356, 0.4337, 0.6844], ["Si", 0.1155, 0.1073, 0.5102], ["Al", 0.4653, 0.24, 0.7745], ["Al", 0.5822, 0.1054, 0.5298], ["O", 0.3718, 0.109, 0.8723], ["Al", 0.9474, 0.0487, 0.9231], ["O", 0.225, 0.9215, 0.8582], ["O", 0.1947, 0.2572, 0.6949], ["O", 0.1406, 0.8932, 0.6142], ["Al", 0.8604, 0.7781, 0.8615], ["Al", 0.9103, 0.2396, 0.8477], ["Si", 0.7846, 0.9696, 0.702], ["Al", 0.5727, 0.498, 0.8125], ["Si", 0.5833, 0.5906, 0.5188], ["O", 0.6311, 0.6419, 0.4731], ["O", 0.4786, 0.7409, 0.6731], ["Si", 0.8737, 0.7522, 0.5564], ["O", 0.7603, 0.888, 0.8303], ["O", 0.6174, 0.0098, 0.8875], ["O", 0.8867, 0.3586, 0.4796], ["Si", 0.0725, 0.115, 0.781], ["O", 0.6477, 0.9295, 0.705], ["O", 0.2221, 0.0173, 0.5225], ["O", 0.0034, 0.1332, 0.7374], ["O", 0.9155, 0.2646, 0.6479], ["Al", 0.0558, 0.9214, 0.8543], ["Al", 0.8454, 0.6611, 0.6481], ["O", 0.2691, 0.361, 0.5784], ["Al", 0.958, 0.8074, 0.7645], ["O", 0.586, 0.3488, 0.7939], ["Al", 0.3592, 0.4676, 0.7521], ["Al", 0.6317, 0.8666, 0.8637], ["O", 0.4731, 0.8905, 0.8417], ["O", 0.8555, 0.1462, 0.8909]]}, "definitions": "The barrier for holes is the channel's valence edge less the insulator's, and that for electrons is the insulator's conduction edge less the channel's. By our own rule, the glass's valence edge passes over one filled level for every 20 anions, which in oxides usually puts it 0.2 to 0.7 eV under the highest, and with nitrogen can put it further. Its conduction edge passes over up to as many empty levels that are spread over fewer than ten atoms.", "run_times": ["r²SCAN and HSE06 on the channel's crystal in our DFT code (8 atoms): 227 s on 16 vCPUs (AMD EPYC).", "melt, quench and vibrations of the glass with PET-MAD, 6 runs (117 atoms): 1,820 to 1,961 s each on 4 vCPUs (AMD EPYC).", "r²SCAN relaxation of the glass in our DFT code, 6 runs (117 atoms): 81 to 266 s each on 16 vCPUs (AMD EPYC).", "levels of the glass in our DFT code, once with HSE06 and twice with dielectric-dependent PBE0, 6 runs (117 atoms): 115 to 319 s each on 16 vCPUs (AMD EPYC).", "melt and quench of the insulator on the channel with PET-MAD, 10 runs (247 atoms): 513 to 1,923 s each on 16 vCPUs (AMD EPYC, Intel Xeon).", "r²SCAN relaxation of the stack in our DFT code, 10 runs (247 atoms): 156 to 688 s each on 16 vCPUs (AMD EPYC, Intel Xeon)."]}